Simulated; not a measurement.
{"formula": "ZrCl4", "space_group": "P2/c", "property": "relaxed structure and ground state", "method": {"name": "r²SCAN", "program": "ABINIT 10.8.3", "in_general": "The crystal is relaxed with density functional theory in ABINIT, a plane-wave PAW code, using r²SCAN, a meta-GGA functional, with spin. DFT starts from a learned potential's guess (PET-MAD or PET-OMat) where that lies near the starting structure, and from the starting structure too where the guess goes far. A few collinear magnetic orders are tried wherever a moment survives, and the relaxation keeps the starting symmetry unless such an order lowers it. All this is at 0 K, for perfectly ordered crystals, without zero-point energy, spin–orbit coupling, a Hubbard U or long-range dispersion forces. ABINIT's PAW files are the JTH set, which was made with PBE.", "caveats": ["A structure of 1931 has it as cubic. This is the accepted monoclinic one, with chains of octahedra."]}, "values": {"volume_Å3_per_atom": 29.44, "density_g_per_cm3": 2.63, "formation_energy_eV_per_atom": -2.102, "band_gap_eV": 4.06, "least_direct_gap_eV": 4.09, "magnetic_order": "none"}, "structure": {"cell": {"a": 6.501, "b": 7.579, "c": 6.292, "beta": 108.3}, "sites": [["Zr", "2e", 0, 0.1622, 0.25], ["Cl", "4g", 0.221, 0.1059, 0.9949], ["Cl", "4g", 0.2509, 0.3582, 0.4739]], "relaxed_in": "r²SCAN", "starting_structure": "a measured one from the Crystallography Open Database", "before_relaxation": {"space_group": "P2/c", "cell": {"a": 6.361, "b": 7.407, "c": 6.256, "beta": 109.3}, "sites": [["Zr", "2e", 0, 0.1641, 0.25], ["Cl", "4g", 0.2263, 0.1076, 0.9978], ["Cl", "4g", 0.2552, 0.3629, 0.4795]]}}, "measured": ["Measured at an unlisted temperature: a = 6.361 Å, b = 7.407 Å, c = 6.256 Å and β = 109.30° (Krebs, Zeitschrift für anorganische und allgemeine Chemie 378, 263, 1970; COD 1537550). The relaxed volume is 5.8% larger. In the measured cell, the relaxed fractional coordinates put every atom within 0.06 Å of its measured place."], "notes_on_the_results": {"notes": ["Relaxed ZrCl₄: space group P2/c, 10 atoms in the primitive cell, 29.44 Å³ per atom, 2.63 g/cm³", "Neighbours: Zr has 6 Cl (2 at 2.33, 2 at 2.50 and 2 at 2.68 Å) [ZrCl₆ octahedron, uneven bonds, angles 79 to 101°]. Cl1 has 2 Zr at 2.50 and 2.68 Å (101° apart). Cl2 has 1 Zr at 2.33 Å. The shortest Zr–Zr distance is 3.99 Å.", "The strongest bonds, judged by their lengths, form chains, and the shortest contact between those is Cl–Cl at 3.81 Å.", "Formation energy: −2.102 eV per atom, from ω-Zr (space group P6/mmm, lower in r²SCAN than its usual form) and Cl₂ molecules.", "Magnetism: no moments survive from a start with parallel spins.", "Band gap (r²SCAN): 4.06 eV, indirect, from Γ to the zone-boundary point k = (0.5, 0.5, 0). The least direct gap is 4.09 eV, at a point near k = (0.33, 0, −0.42). Here k is in the reciprocal axes of the conventional cell."]}, "run_times": {"this_calculation": ["ABINIT, r²SCAN single point (10 atoms, 16 k-points, spin-polarised, light settings): 2.9 min on 16 vCPUs (AMD EPYC).", "The learned potential PET-OMat, finite-difference Hessian to precondition DFT's relaxation, 2 runs (10 atoms): 12 s each on 4 vCPUs (AMD EPYC).", "ABINIT, r²SCAN relaxation, 2 runs (10 atoms, 7 steps): 11 min (16 k-points) and 23 min (72 k-points) on 16 vCPUs (AMD EPYC).", "ABINIT, r²SCAN single point with band energies (10 atoms, 36 k-points, bands at 132 k-points): 4.9 min on 16 vCPUs (AMD EPYC).", "Together these used 11 vCPU-hours."]}}